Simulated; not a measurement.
{"formula": "Ti4Ru5Sn", "space_group": "P4/mmm", "property": "relaxed structure and formation energy", "method": {"name": "r²SCAN", "program": "dft", "known_error": "On alloys and other crystals with few anions or none in our tests, it missed measured formation enthalpies by 0.05 eV per atom and volumes by 1.5% on average. Its competing phases and elements may have used any of our builds. Put on one zero, their energies agreed within 0.13 meV per atom in nine of ten, but about one magnetic run in fifty ended in another state."}, "notes": ["A learned potential took the relaxation's first steps, and DFT finished it. No distortion of lower symmetry was looked for, except any that an order of spins or orbitals brings, so the crystal may be unstable against one.", "The values with spin–orbit coupling rest on a further run, with no atom moved. All the others leave it out.", "The hull is built from a list of measured and predicted phases of these elements, in the same method. Most of those were relaxed by a learned potential and then loosely by DFT, which in a few left the potential's cell as it was.", "In our tests the cohesive energies of 22 transition metals missed by 0.4 eV per atom on average, and a compound carries its elements' errors in proportion.", "The states at the Fermi level are averaged over about 0.1 eV.", "A label such as Ti1 counts that element's sites, in the structure's order.", "The formation energy is relative to ω-Ti (lower in r²SCAN than its usual form), hcp Ru and grey Sn.", "Our list of phases has no other structure of this formula, so none was compared.", "r²SCAN puts grey tin, the reference for Sn, about 0.1 eV per atom too far below white tin, the metal (against the real difference in Mehl et al., arXiv:2010.07168). So a metal's formation energy can be about 0.1 eV too high for each Sn atom, as our fit to measured intermetallics also finds, with a wide scatter. That changes its energy above the hull only where elemental Sn is a competing phase."], "values": {"formation_energy_eV_per_atom": -0.706, "energy_above_hull_meV_per_atom": 56, "cohesive_energy_eV_per_atom": 6.05, "band_gap_eV": 0.0, "states_at_fermi_level_per_eV_per_atom": 0.15, "unenhanced_sommerfeld_coefficient_mJ_per_K2_per_mol_of_atoms": 0.35, "density_g_per_cm3": 9.15, "volume_Å3_per_atom": 14.79, "magnetic_order": "none", "formation_energy_with_spin_orbit_eV_per_atom": -0.704, "band_gap_with_spin_orbit_eV": 0.0, "states_at_fermi_level_with_spin_orbit_per_eV_per_atom": 0.15, "dimensions_of_bonding": 3, "is_polar": false, "nearest_neighbours_Å": {"Ti–Ru": 2.65, "Ru–Sn": 2.75}, "neighbours": {"Ti1": "8 Ru at 2.67 Å and 6 Ti (1 at 3.05, 1 at 3.06 and 4 at 3.09 Å)", "Ti2": "8 Ru (4 at 2.65 and 4 at 2.67 Å), 5 Ti (1 at 3.06 and 4 at 3.09 Å) and 1 Sn at 3.15 Å", "Ru1": "8 Ti at 2.67 Å and 6 Ru (2 at 3.05 and 4 at 3.09 Å)", "Ru2": "8 Ti at 2.67 Å and 6 Ru (1 at 3.02, 1 at 3.05 and 4 at 3.09 Å)", "Ru3": "4 Ti at 2.65 Å, 4 Sn at 2.75 Å and 5 Ru (1 at 3.02 and 4 at 3.09 Å)", "Sn": "8 Ru at 2.75 Å, 4 Sn at 3.09 Å and 2 Ti at 3.15 Å"}, "lowest_mixture_of_other_formulas": [{"formula": "TiRu", "space_group": "Pm-3m", "share_of_atoms": 0.6, "formation_energy_eV_per_atom": -0.839, "structure_is_from": "the Materials Project"}, {"formula": "Ru2TiSn", "space_group": "Fm-3m", "share_of_atoms": 0.4, "formation_energy_eV_per_atom": -0.648, "structure_is_from": "the Materials Project"}], "energy_above_that_mixture_meV_per_atom": 56}, "structure": {"cell": {"a": 3.093, "c": 15.459}, "sites": [["Ti", "2g", 0, 0, 0.0985], ["Ti", "2g", 0, 0, 0.2962], ["Ru", "1c", 0.5, 0.5, 0], ["Ru", "2h", 0.5, 0.5, 0.1971], ["Ru", "2h", 0.5, 0.5, 0.3926], ["Sn", "1b", 0, 0, 0.5]], "relaxed_in": "r²SCAN", "before_relaxation": {"source": "a calculated one from the Alexandria database", "space_group": "P4/mmm", "cell": {"a": 3.11, "c": 15.556}, "sites": [["Ti", "2g", 0, 0, 0.0983], ["Ti", "2g", 0, 0, 0.2955], ["Ru", "1c", 0.5, 0.5, 0], ["Ru", "2h", 0.5, 0.5, 0.1967], ["Ru", "2h", 0.5, 0.5, 0.3918], ["Sn", "1b", 0, 0, 0.5]]}}, "notes_on_the_results": {"notes": ["No lower state came from starting with parallel spins.", "Its electrons could fill whole bands, but these overlap the next by at least 1.09 eV."]}, "run_times": {"relaxation_and_ground_state": ["The learned potential PET-MAD, first guess at the structure, which DFT may not use (10 atoms): 9 s on 4 vCPUs (Intel Xeon).", "r²SCAN single point, 5 runs (10 atoms): from 9 s (256 k-points, light settings) to 18 s (256 k-points, spin-polarised, light settings) on 4 vCPUs (AMD EPYC), summing to 73 s.", "r²SCAN relaxation (10 atoms, 288 k-points, 6 steps): 10 s on 16 vCPUs (AMD EPYC).", "r²SCAN single point with band energies (10 atoms, 324 k-points, bands at 162 k-points): 14 s on 16 vCPUs (AMD EPYC).", "r²SCAN single point with density of states (10 atoms, 162 k-points, 1,296-point k-mesh for the density of states): 17 s on 4 vCPUs (AMD EPYC).", "r²SCAN+SOC single point with density of states (10 atoms, 162 k-points, 1,296-point k-mesh for the density of states): 27 s on 16 vCPUs (Intel Xeon).", "Together these used 20 vCPU-minutes."]}}